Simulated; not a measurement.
{"formula": "LaCu3Co4O12", "space_group": "Im-3", "property": "spin–orbit splittings at the band edges", "method": {"name": "r²SCAN with spin–orbit coupling", "program": "dft", "known_error": "In our tests on 11 semiconductors with no atom heavier than tellurium, r²SCAN's split-off energies were typically 5% under the measured ones (in Carrier and Wei, arXiv:cond-mat/0403409), while its gaps are usually too narrow, and its spin splittings have had only one test against measurement (Sakano et al., arXiv:1205.3005)."}, "notes": ["The bands, and so the gap, were made self-consistent with spin–orbit coupling, with no atom moved.", "The crystal has an inversion, which with time reversal keeps every level twofold, so no band's spins are split.", "The remaining notes are on the crystal's structure and ground state.", "r²SCAN binds monovalent Cu in oxides too weakly against divalent Cu and the metal, by about 0.1 eV for each Cu atom in our test against measurement. So it makes Cu₂O unstable against CuO and Cu, though the real one is stable.", "In a compound of low-spin Fe, Co or Ni without moments, the gap in r²SCAN+U can be too wide as well as too narrow."], "structure": {"cell": {"a": 7.153}, "sites": [["La", "2a", 0, 0, 0], ["Cu", "6b", 0, 0.5, 0.5], ["Co", "8c", 0.25, 0.25, 0.25], ["O", "24g", 0, 0.1766, 0.3113]], "relaxed_in": "r²SCAN+U (U = 2.3 eV on Co)", "starting_structure": "a calculated one from the Alexandria database"}, "values": {"r²SCAN_gap_without_the_coupling_eV": 0.37, "r²SCAN_gap_with_the_coupling_eV": 0.35, "valence_top_at": "Γ", "conduction_bottom_at": "Γ", "valence_spin_splitting_meV": 0, "valence_spin_splitting_coefficient_α_eV_Å": 0, "conduction_split_off_energy_eV": 0.031, "conduction_spin_splitting_meV": 0, "conduction_spin_splitting_coefficient_α_eV_Å": 0}, "ground_state": {"method": "r²SCAN+U", "program": "dft", "energy_above_hull_meV_per_atom": 15, "magnetic_order": "none"}, "notes_on_the_results": {"notes": ["Without the coupling, the valence edge at Γ is a threefold level. With it, the second pair of levels there lies under 1 meV lower than the first, and the third 18 meV lower. The closest fit to one threefold level has a split-off energy of 18 meV. That doesn't count as a value, since without the coupling another level lies only 33 meV beyond it, and may be among those pairs.", "Without the coupling, the conduction edge at Γ is a threefold level. With it, the edge there is fourfold, counting spins, and a twofold level lies 31 meV higher, which is the split-off energy."]}, "run_times": {"this_property": ["r²SCAN single point, 2 runs (20 atoms): 9 s (4×4×4 k-mesh) and 19 s (6×6×6 k-mesh) on 4 vCPUs (AMD EPYC).", "r²SCAN single point with band energies (20 atoms, 5×5×5 k-mesh, bands at 59 k-points): 10 s on 16 vCPUs (AMD EPYC).", "r²SCAN single point with band energies (20 atoms, 5×5×5 k-mesh, bands at 2 k-points): 10 s on 4 vCPUs (AMD EPYC).", "r²SCAN+SOC single point with band energies (20 atoms, 5×5×5 k-mesh, with a search for the band edges over many further k-points): 13 s on 16 vCPUs (AMD EPYC).", "Together these used 8.7 vCPU-minutes."]}}